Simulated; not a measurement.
{"formula": "Ti2PdSb", "space_group": "P4/mmm", "property": "plasma frequency and Fermi velocity", "method": {"name": "r²SCAN", "program": "The DFT code and BoltzTraP2 26.3.1", "known_error": "In our tests on 28 metals, its plasma frequencies missed the measured ones by 13% in the median and were mostly too high, most of all in the magnets Fe and FeSn, at 1.7 and 2.6 times the measured."}, "notes": ["BoltzTraP2 interpolated the bands from 554 irreducible k-points. The sums over the Fermi surface are at 300 K, without spin–orbit coupling, averaged over magnetic domains. The plasma frequency is Drude's, unscreened. All electrons are taken to have one mean free path λ, which isn't calculated. Correlations that make electrons heavier are left out.", "These are the figures of the magnetic order that is given, and can change much with that order.", "The remaining notes are on the crystal's structure and ground state.", "A non-collinear magnetic order, of which none was calculated, may be lower.", "r²SCAN can give a metal moments that are too large, or that the real one lacks, and can choose the wrong order."], "caution": "The crystal's structure or ground state is in some doubt; see the notes after the results.", "values": {"plasma_frequency_eV": 1.33, "rms_fermi_velocity_1e5_m_per_s": 2.0, "resistivity_times_mean_free_path_1e-16_ohm_m2": 65.2, "lowest_plasma_frequency_eV": 0.98, "highest_plasma_frequency_eV": 1.48, "resistivity_times_mean_free_path_along_best_axis_1e-16_ohm_m2": 54.0, "resistivity_times_mean_free_path_along_worst_axis_1e-16_ohm_m2": 112}, "structure": {"cell": {"a": 4.041, "c": 4.228}, "sites": [["Ti", "2e", 0, 0.5, 0.5], ["Pd", "1a", 0, 0, 0], ["Sb", "1c", 0.5, 0.5, 0]], "relaxed_in": "r²SCAN", "starting_structure": "a calculated one from the Alexandria database"}, "ground_state": {"method": "r²SCAN", "program": "dft", "energy_above_hull_meV_per_atom": 66, "magnetic_order": "antiferromagnetic"}, "notes_on_the_results": {"notes": ["The plasma frequency is 1.48 eV in the ab plane and 0.98 along c, with a root mean square of 1.33. On their own k-mesh, these sums have 0.29 states per eV and atom at the Fermi level.", "The resistivity times λ is 54.0 × 10⁻¹⁶ Ω m² in the ab plane and 112 along c, with a harmonic mean of 65.2.", "The remaining notes are on the crystal's structure and ground state.", "In its magnetic order, a distortion strains the crystal by up to 0.5% and shifts atoms by up to 0.03 Å, which is averaged out in the structure that is given."]}, "run_times": {"this_property": ["r²SCAN single point with band energies, 6 runs (16 atoms, 800 k-points, spin-polarised): from 96 s (bands at 78 k-points) to 3.1 min (bands at 320 k-points) on 16 vCPUs (AMD EPYC), summing to 13 min.", "BoltzTraP2, band interpolation and Boltzmann transport, 3 runs (16 atoms, 22 bands): from 5 s (216 irreducible k-points) to 6 s (78 irreducible k-points) on 4 vCPUs (Intel Xeon), summing to 16 s.", "Together these used 3.5 vCPU-hours."]}}